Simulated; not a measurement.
{"material": "Ca(111) on ZrN(110) (rock salt structure)", "family": "metal films on conducting carbides and nitrides", "design": {"metal": "Ca(111)", "substrate": "ZrN(110)"}, "interface": "Ca(111) on ZrN(110) (rock salt structure)", "metal_structure": "fcc", "model": "A clean film on a clean face, at 0 K. It is strained to a common cell with at least six of its atoms to a layer, and never to a smaller one or a multiple of that, even where the two lattices match, so it usually meets the face at many different sites. The work of adhesion is the work to part them, or twice the metal's surface energy if that is less. The contact angle follows from it by the Young–Dupré equation.", "method": "r²SCAN+rVV10 with PAW at 450 eV, in the DFT code. The learned potential PET-MAD searched for the face's reconstruction and the film's placing, and DFT relaxed the lowest that it found, with the ceramic's lower half held and the film's outer layers rigid. There is no dipole correction. Each material's crystal and surface energy, and an insulator's band edges, were calculated once beforehand, and aren't among this design's timed runs.", "check_against_measurements": {"summary": "The work of adhesion was compared with published wetting, mostly read at second hand (Samsonov 1980, Xiao 1996, Nicholas 1998, Frage 2002, and others). Nearly all is of liquid drops, whose works were divided by 0.78, the median ratio of the liquids' measured tensions to the calculated surface energies. Only six pairs on these crystals were scored, too few for a verdict. Changes between Ag, Cu, Co and Ni on TiN were 0.89 J/m² off, against 1.68 for predicting none. The one change of substrate was 2.7 J/m² off, against a single doubtful angle for Co on ZrN, so the least change is supported only for a change of metal. On TiN and TiC, Ag, Cu, Co and Sn came out 0.5 to 1.2 J/m² too high. Pairs that reacted in the laboratory or were disputed were left out, though some are allowed here, such as Co on TiC. The angle was not scored, and the height is unchecked. Those six are all on the rock salt structure. Two that were found later, Cu on Mo₂C and Ag on Ti₂SnC, were missed by 0.1 and 0.2 J/m². The second was calculated to wet fully, so its value is just twice silver's surface energy. The other structures are unchecked, as are films of Sb, Bi and compounds.", "properties": {"work of adhesion": {"bar": "missed, with an error in a change of 1.30 J/m² where at most 0.45 was allowed, on 4 independent changes where 8 were needed", "least_change_taken_as_resolved": "1.5 J/m²"}}}, "caution": "Some of these results are doubtful; see the notes after them.", "work_of_adhesion_J_per_m2": 1.12, "work_to_part_J_per_m2": 2.43, "work_to_part_before_sides_relax_J_per_m2": 3.25, "work_to_part_by_PET_MAD_J_per_m2": 2.3, "given_back_as_sides_relax_J_per_m2": {"film": 0.71, "ceramic": 0.11}, "contact_angle_degrees": 0, "metal_surface_energy_J_per_m2": 0.56, "ceramic_surface_energy_mean_of_both_faces_J_per_m2": 3.06, "first_layer_above_highest_ceramic_atom_angstrom": 2.04, "first_layer_to_nearest_ceramic_atom": {"Ca–Zr": {"least_angstrom": 3.16, "mean_angstrom": 3.33, "film_atoms": 7, "film_atoms_near_the_least": 6, "near_means_within_angstrom": 0.35}, "Ca–N": {"least_angstrom": 2.44, "mean_angstrom": 2.7, "film_atoms": 7, "film_atoms_near_the_least": 6, "near_means_within_angstrom": 0.35}}, "in_the_top_angstrom_of_a_cell_of_the_bare_face": "1 N and 1 Zr", "area_angstrom2": 88.9, "film_principal_strains": [0.0, -0.0474], "angle_as_laid_between_film_shortest_in_plane_bond_and_face_shortest_repeat_degrees": 31.2, "k_mesh": [4, 2, 1], "structure_relaxed_by_PET_MAD": {"cell_angstrom": [[-6.473, 0.0, 0.0], [-3.237, -13.731, 0.0], [0.0, 0.0, 31.095]], "elements": ["Zr", "Zr", "Zr", "Zr", "Zr", "Zr", "N", "N", "N", "N", "N", "N", "Zr", "Zr", "Zr", "Zr", "Zr", "Zr", "N", "N", "N", "N", "N", "N", "Zr", "Zr", "Zr", "Zr", "Zr", "Zr", "N", "N", "N", "N", "N", "N", "Zr", "Zr", "Zr", "Zr", "Zr", "Zr", "N", "N", "N", "N", "N", "N", "Zr", "Zr", "Zr", "Zr", "Zr", "Zr", "N", "N", "N", "N", "N", "N", "Zr", "Zr", "Zr", "Zr", "Zr", "Zr", "N", "N", "N", "N", "N", "N", "Ca", "Ca", "Ca", "Ca", "Ca", "Ca", "Ca", "Ca", "Ca", "Ca", "Ca", "Ca", "Ca", "Ca", "Ca", "Ca", "Ca", "Ca", "Ca", "Ca", "Ca", "Ca", "Ca", "Ca", "Ca", "Ca", "Ca", "Ca"], "positions_angstrom": [[-4.854, -6.864, 5.529], [-4.854, -2.287, 5.529], [-8.09, -6.864, 5.529], [-1.617, -2.287, 5.529], [-4.854, -11.441, 5.529], [-8.09, -11.441, 5.529], [-4.854, -9.154, 5.5], [-4.854, -4.577, 5.5], [-8.091, -9.154, 5.5], [-1.617, -4.577, 5.5], [-4.854, -13.731, 5.5], [-8.091, -13.731, 5.5], [-6.472, -9.153, 6.931], [-6.472, -4.576, 6.931], [-3.235, -9.153, 6.931], [-3.235, -4.576, 6.931], [-6.472, -13.73, 6.931], [-9.708, -13.73, 6.931], [-6.472, -6.865, 6.994], [-6.472, -2.288, 6.994], [-3.236, -6.865, 6.994], [-3.236, -2.288, 6.994], [-6.472, -11.442, 6.994], [-3.236, -11.442, 6.994], [-4.855, -6.866, 8.634], [-4.855, -2.288, 8.634], [-1.618, -6.866, 8.634], [-1.618, -2.288, 8.634], [-4.855, -11.443, 8.634], [-8.091, -11.443, 8.634], [-4.855, -9.154, 8.634], [-4.855, -4.577, 8.634], [-8.091, -9.154, 8.634], [-1.618, -4.577, 8.634], [-1.618, 0.0, 8.634], [-4.855, 0.0, 8.634], [-6.476, -9.157, 10.267], [-6.478, -4.572, 10.266], [-3.242, -9.156, 10.266], [-3.24, -4.571, 10.267], [-3.241, 0.002, 10.308], [-0.002, 0.001, 10.305], [-6.475, -6.865, 10.243], [-6.473, -2.285, 10.268], [-3.238, -6.864, 10.243], [-3.237, -2.284, 10.269], [-6.474, -11.445, 10.269], [-3.236, -11.444, 10.268], [-4.862, -6.862, 11.911], [-4.859, -2.272, 11.971], [-8.099, -6.863, 11.91], [-1.622, -2.29, 11.967], [-4.858, -11.436, 11.967], [-8.096, -11.453, 11.973], [-4.858, -9.147, 11.913], [-4.859, -4.573, 11.907], [-8.095, -9.154, 11.906], [-1.621, -4.581, 11.914], [-4.855, -13.73, 11.97], [-8.089, -13.729, 11.98], [-6.485, -9.115, 13.399], [-6.472, -4.604, 13.397], [-3.236, -9.116, 13.397], [-3.248, -4.603, 13.399], [-6.443, -13.726, 13.505], [-9.727, -13.728, 13.493], [-6.481, -6.867, 13.521], [-6.475, -2.327, 13.55], [-3.245, -6.866, 13.521], [-3.237, -2.323, 13.55], [-6.474, -11.412, 13.545], [-3.238, -11.405, 13.55], [-8.115, -6.889, 15.418], [-11.352, -6.837, 15.422], [-8.104, -2.805, 15.419], [-8.087, -11.492, 15.437], [-11.344, -10.91, 15.408], [-14.559, -15.966, 15.437], [-11.015, -13.718, 16.793], [-10.282, -7.796, 19.137], [-7.048, -5.815, 19.117], [-10.289, -3.9, 18.93], [-10.341, -11.592, 19.422], [-13.521, -9.715, 18.899], [-10.34, -15.76, 19.44], [-13.741, -13.674, 19.066], [-12.643, -7.787, 22.391], [-9.406, -5.826, 22.391], [-6.17, -3.864, 22.391], [-12.643, -11.711, 22.391], [-9.406, -9.749, 22.391], [-12.643, -15.634, 22.391], [-9.406, -13.672, 22.391], [-8.328, -7.787, 25.594], [-11.564, -5.826, 25.594], [-8.328, -3.864, 25.594], [-8.328, -11.711, 25.594], [-11.564, -9.749, 25.594], [-14.801, -15.634, 25.594], [-11.564, -13.672, 25.594]]}, "structure_relaxed_by_DFT": {"cell_angstrom": [[-6.473, 0.0, 0.0], [-3.237, -13.731, 0.0], [0.0, 0.0, 31.095]], "elements": ["Zr", "Zr", "Zr", "Zr", "Zr", "Zr", "N", "N", "N", "N", "N", "N", "Zr", "Zr", "Zr", "Zr", "Zr", "Zr", "N", "N", "N", "N", "N", "N", "Zr", "Zr", "Zr", "Zr", "Zr", "Zr", "N", "N", "N", "N", "N", "N", "Zr", "Zr", "Zr", "Zr", "Zr", "Zr", "N", "N", "N", "N", "N", "N", "Zr", "Zr", "Zr", "Zr", "Zr", "Zr", "N", "N", "N", "N", "N", "N", "Zr", "Zr", "Zr", "Zr", "Zr", "Zr", "N", "N", "N", "N", "N", "N", "Ca", "Ca", "Ca", "Ca", "Ca", "Ca", "Ca", "Ca", "Ca", "Ca", "Ca", "Ca", "Ca", "Ca", "Ca", "Ca", "Ca", "Ca", "Ca", "Ca", "Ca", "Ca", "Ca", "Ca", "Ca", "Ca", "Ca", "Ca"], "positions_angstrom": [[-4.854, -6.864, 5.529], [-4.854, -2.287, 5.529], [-8.09, -6.864, 5.529], [-1.617, -2.287, 5.529], [-4.854, -11.441, 5.529], [-8.09, -11.441, 5.529], [-4.854, -9.154, 5.5], [-4.854, -4.577, 5.5], [-8.091, -9.154, 5.5], [-1.617, -4.577, 5.5], [-4.854, -13.731, 5.5], [-8.091, -13.731, 5.5], [-6.472, -9.153, 6.931], [-6.472, -4.576, 6.931], [-3.235, -9.153, 6.931], [-3.235, -4.576, 6.931], [-6.472, -13.73, 6.931], [-9.708, -13.73, 6.931], [-6.472, -6.865, 6.994], [-6.472, -2.288, 6.994], [-3.236, -6.865, 6.994], [-3.236, -2.288, 6.994], [-6.472, -11.442, 6.994], [-3.236, -11.442, 6.994], [-4.855, -6.866, 8.634], [-4.855, -2.288, 8.634], [-1.618, -6.866, 8.634], [-1.618, -2.288, 8.634], [-4.855, -11.443, 8.634], [-8.091, -11.443, 8.634], [-4.855, -9.154, 8.634], [-4.855, -4.577, 8.634], [-8.091, -9.154, 8.634], [-1.618, -4.577, 8.634], [-1.618, 0.0, 8.634], [-4.855, 0.0, 8.634], [-6.473, -9.154, 10.286], [-6.474, -4.576, 10.281], [-3.237, -9.154, 10.28], [-3.237, -4.575, 10.287], [-3.238, 0.0, 10.307], [0.003, 0.001, 10.307], [-6.475, -6.864, 10.259], [-6.472, -2.286, 10.274], [-3.238, -6.865, 10.258], [-3.236, -2.285, 10.276], [-6.473, -11.444, 10.275], [-3.236, -11.444, 10.274], [-4.857, -6.866, 11.924], [-4.853, -2.276, 11.96], [-8.094, -6.862, 11.924], [-1.619, -2.298, 11.958], [-4.855, -11.431, 11.957], [-8.089, -11.453, 11.959], [-4.855, -9.15, 11.849], [-4.856, -4.571, 11.841], [-8.094, -9.157, 11.841], [-1.619, -4.578, 11.85], [-4.86, -13.73, 11.895], [-8.081, -13.73, 11.901], [-6.483, -9.122, 13.372], [-6.468, -4.604, 13.362], [-3.232, -9.124, 13.362], [-3.247, -4.607, 13.374], [-6.452, -13.732, 13.451], [-9.716, -13.731, 13.43], [-6.478, -6.857, 13.512], [-6.472, -2.315, 13.519], [-3.242, -6.87, 13.513], [-3.236, -2.301, 13.52], [-6.472, -11.423, 13.517], [-3.235, -11.412, 13.517], [-8.115, -6.924, 15.358], [-11.353, -6.806, 15.361], [-8.099, -2.733, 15.341], [-8.082, -11.509, 15.377], [-11.337, -10.995, 15.336], [-14.558, -15.948, 15.382], [-10.869, -13.725, 16.786], [-10.238, -7.806, 18.883], [-6.999, -5.794, 18.831], [-10.252, -3.943, 18.538], [-10.329, -11.532, 19.242], [-13.498, -9.656, 18.457], [-10.319, -15.824, 19.276], [-13.767, -13.677, 18.697], [-12.649, -7.79, 22.151], [-9.413, -5.828, 22.151], [-6.176, -3.867, 22.151], [-12.649, -11.713, 22.151], [-9.413, -9.752, 22.151], [-12.649, -15.637, 22.151], [-9.413, -13.675, 22.151], [-8.334, -7.79, 25.354], [-11.57, -5.828, 25.354], [-8.334, -3.867, 25.354], [-8.334, -11.713, 25.354], [-11.57, -9.752, 25.354], [-14.807, -15.636, 25.354], [-11.57, -13.675, 25.354]]}, "work_of_adhesion_is_capped": "The calculated work to part is larger than the metal's own work of cohesion, so the work of adhesion is the latter. The work to part is the interface's, and a margin of under about 0.1 J/m² doesn't settle which would break first.", "notes_on_the_results": {"warnings": ["The first layer's atoms have moved sideways against one another by 0.8 Å in rms, so that layer has turned or rearranged under the rest of the film, and the results are for that structure. In PET-MAD this placing takes 2.30 J/m² to part, against a median of 2.30 for all 16."]}, "run_times": ["search of a film's placings with PET-MAD (100 atoms): 56 s on 16 vCPUs (AMD EPYC).", "r²SCAN+rVV10 relaxation of a slab, 5 runs (28 to 100 atoms): 28 to 944 s each on 16 vCPUs (AMD EPYC, Intel Xeon)."]}